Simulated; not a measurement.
{"formula": "BaScCo4P4", "space_group": "P4/mmm", "property": "magnetocrystalline anisotropy and orbital moments", "method": {"name": "r²SCAN with spin–orbit coupling, in the projected form, by second variation, summed by tetrahedra, without the spins' canting", "program": "dft", "known_error": "On 20 ferromagnetic metals in our tests, given their measured structures and orders, it had the measured easy direction for 16 and the anisotropy constant within a factor of two for 10, but another order can reverse its sign. r²SCAN has no unique form for spins that can tilt. On 60 random magnets with small cells, in the DFT code but with smearing, older PAW data and coarser k-meshes, the spin–orbit part in its multicollinear form, which we trust less, differed from the projected form's by a median of 21%, and had the other sign for 6."}, "notes": ["The anisotropy is for 0 K, and includes the dipolar energy. We haven't tested the orbital moments against measurements.", "The remaining notes are on the crystal's structure and ground state.", "r²SCAN puts the magnetic metals Cr, Fe and Co too low in energy beside many of their compounds, so one that has been made can seem unstable, most of all where that element is among its competing phases.", "r²SCAN can give a metal moments that are too large, or that the real one lacks, and can choose the wrong order."], "caution": "The crystal's structure or ground state is in some doubt; see the notes after the results.", "values": {"anisotropy_constant_MJ_per_m3": -0.35, "anisotropy_energy_meV_per_magnetic_atom": -0.084, "easy_plane_at_right_angles_to": "c", "direction_is_clear_of_the_k_point_error": true, "spin_magnetisation_T": 0.19, "orbital_moments_μB": {"spins along c": {"Sc": 0.004, "Co": 0.016}, "spins along a": {"Sc": 0.007, "Co": 0.013}}}, "structure": {"cell": {"a": 3.761, "c": 10.761}, "sites": [["Ba", "1a", 0, 0, 0], ["Sc", "1d", 0.5, 0.5, 0.5], ["Co", "4i", 0, 0.5, 0.2914], ["P", "2g", 0, 0, 0.3935], ["P", "2h", 0.5, 0.5, 0.1835]], "relaxed_in": "r²SCAN", "starting_structure": "a calculated one, made by putting other elements into a structure from the Materials Project or the Crystallography Open Database and relaxing it with the learned potential PET-OMat"}, "ground_state": {"method": "r²SCAN", "program": "dft", "energy_above_hull_meV_per_atom": 22, "magnetic_order": "ferromagnetic", "kind_of_order_is_decided_in_this_method": false}, "notes_on_the_results": {"notes": ["Spin–orbit coupling is added to the collinear state by second variation. In r²SCAN the spin moments within atomic spheres are Sc 0.07, Co 0.65 μB.", "The spins lie in the plane at right angles to c. Along c they cost 0.084 meV per magnetic atom more, so K = −0.352 MJ/m³, to within about 0.019 from the k-points and how they are summed.", "In meV per magnetic atom, the energy along a less that along c is made of −0.083 from spin–orbit coupling in second variation with smearing, +0.003 from removing the smearing and −0.003 from the dipolar fields between the atoms (without a sample's shape). Half the change in each element's spin–orbit energy is Ba +0.005, Sc −0.001, Co −0.091, P +0.005. That splits what two elements cause together equally between them, and would add up to the first part if second order were exact.", "Orbital moments are means over a site's atoms, projected on orthogonalised (Löwdin) atomic orbitals, in second variation, and positive where parallel to the atom's spin.", "The anisotropy field 2|K|/M would be 4.6 T, but no field, magnetic hardness or energy product is given as a value where μ₀M is under 0.2 T.", "The dipolar part is summed over the spin density of the run without spin–orbit coupling. It leaves out each atom's field on itself, taking an atom to be all the points that lie nearest to it.", "In its projected form, r²SCAN sees the spin density only along the direction that is being tested, so a tilt of the spins away from that direction has no exchange field. Symmetry lets the spins cant when they lie along some of these directions. The projected form leaves out the energy of that canting, which can exceed the whole anisotropy, and reverse its sign.", "The finest k-mesh has 2,304 points. The directions' energies are summed on it by tetrahedra, which have no smearing but converge more slowly with the k-mesh. The density, the spin and orbital moments and the elements' shares have a Gaussian smearing of 0.1 eV. The PAW data and the cutoff, of 561 eV, are the defaults of the DFT code.", "The remaining notes are on the crystal's structure and ground state.", "The magnetic order is undecided, since the lowest states are too close to rank with confidence."]}, "run_times": {"this_property": ["r²SCAN single point (10 atoms, 288 k-points, spin-polarised): 43 s on 4 vCPUs (Intel Xeon).", "NumPy and SciPy, dipolar sum over the spin density: 11 s on 4 vCPUs (Intel Xeon).", "r²SCAN single point with force-theorem magnetic anisotropy, continued from the converged state (10 atoms, 288 k-points, 2,304-point k-mesh for the non-self-consistent bands, spin-polarised): 5.4 min on 4 vCPUs (Intel Xeon).", "Together these used 25 vCPU-minutes."]}}